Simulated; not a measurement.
{"formula": "Cu2HgSiS4", "space_group": "Pmn2_1", "property": "band gap under pressure", "method": {"name": "r²SCAN, from cells of slightly less and more volume with the shape and atoms relaxed, at 0 K", "program": "dft", "known_error": "In our tests of r²SCAN on nine mostly stiff crystals without moments, the gap's dE/d ln V was on average 1.0 eV from the measured one and its dE/dP 7 meV per GPa, though a soft crystal's error per GPa can be many times that."}, "notes": ["The slopes leave out spin–orbit coupling, which can change them.", "The remaining notes are on the crystal's structure and ground state.", "r²SCAN puts Cu's and Ag's filled d levels too high, so such a compound's gap is typically 0.6 to 1.1 eV too narrow, and can close."], "structure": {"cell": {"a": 7.611, "b": 6.447, "c": 6.267}, "sites": [["Cu", "4b", 0.2489, 0.1734, 0], ["Hg", "2a", 0, 0.3479, 0.4949], ["Si", "2a", 0, 0.6812, 0.0056], ["S", "2a", 0, 0.3575, 0.0894], ["S", "2a", 0, 0.7117, 0.6648], ["S", "4b", 0.2228, 0.8407, 0.1362]], "relaxed_in": "r²SCAN", "starting_structure": "a calculated one from the Materials Project"}, "values": {"gap_slope_with_pressure_meV_per_GPa": 45.3, "gap_slope_with_log_volume_eV": -3.59, "least_direct_gap_slope_with_log_volume_eV": -3.59, "hydrostatic_bulk_modulus_GPa": 79.3}, "ground_state": {"method": "r²SCAN", "program": "dft", "energy_above_hull_meV_per_atom": 0, "band_gap_eV": 0.74, "band_gap_with_spin_orbit_eV": 0.73, "magnetic_order": "none"}, "notes_on_the_results": {"notes": ["With 2% less and more volume (steps of 0.02 in ln V), and the shape and atoms relaxed, the pressure changes by +1.66 and −1.51 GPa, which is a bulk modulus of 79.3 GPa. Each 1% of volume changes a by 0.34%, b by 0.39% and c by 0.27%.", "The r²SCAN gap changes by +72 meV when squeezed and by −72 meV when stretched, so dE/d ln V is −3.59 eV and dE/dP is 45.3 meV per GPa.", "The gap stays direct, so the least direct gap has nearly the same slope."]}, "run_times": {"this_property": ["r²SCAN relaxation in a fixed cell, 6 runs (16 atoms, 120 k-points): from 23 s (2 steps) to 73 s (5 steps) on 16 vCPUs, summing to 4.3 min.", "r²SCAN single point with band energies, 3 runs (16 atoms, 72 k-points, bands at 47 k-points): 22 to 27 s each on 16 vCPUs, summing to 73 s.", "Together these used 88 vCPU-minutes."]}}